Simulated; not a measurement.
{"formula": "Co8RuS8", "space_group": "Fm-3m", "property": "a calculation that gave no result", "of": {"calculation": "the vibrations' shifts with pressure"}, "method": {"name": "the vibrations' shifts with pressure, for the crystal as relaxed in r²SCAN", "program": "dft"}, "notes": ["The remaining notes are on the crystal's structure and ground state.", "r²SCAN puts the magnetic metals Cr, Fe and Co too low in energy beside many of their compounds, so this crystal's energy above the hull may be too high."], "caution": "The crystal's structure or ground state is in some doubt; see the notes after the results.", "structure": {"cell": {"a": 9.826}, "sites": [["Co", "32f", 0.3748, 0.3748, 0.3748], ["Ru", "4a", 0, 0, 0], ["S", "8c", 0.25, 0.25, 0.25], ["S", "24e", 0.2403, 0, 0]], "relaxed_in": "r²SCAN", "starting_structure": "a calculated one from the Materials Project"}, "ground_state": {"method": "r²SCAN", "program": "dft", "energy_above_hull_meV_per_atom": 17, "magnetic_order": "antiferromagnetic"}, "notes_on_the_results": {"notes": ["It was stopped before it finished.", "The remaining notes are on the crystal's structure and ground state.", "DFT often gives a metal weak moments that the real one lacks, so this one's may not be real.", "In its magnetic order, a distortion strains the crystal by up to 0.3%, which is averaged out in the structure that is given."]}, "run_times": {"this_calculation": ["r²SCAN relaxation in a fixed cell, 6 runs (34 atoms, 192 k-points, spin-polarised): from 88 s (2 steps) to 2.8 min (4 steps) on 16 vCPUs (AMD EPYC), summing to 13 min.", "r²SCAN finite-difference Γ-point phonons with their ground state, 2 runs (34 atoms, 192 k-points, spin-polarised): 6.3 to 6.9 h each on 16 vCPUs (Intel Xeon).", "r²SCAN finite-difference Γ-point phonons with their ground state, unfinished (34 atoms, 192 k-points, spin-polarised): 7.4 h on 16 vCPUs (Intel Xeon).", "Together these used 333 vCPU-hours."]}}